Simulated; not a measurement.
{"formula": "PuRhBi", "space_group": "Pnma", "property": "Bader charges", "method": {"name": "r²SCAN, with Bader's analysis of the density", "program": "our DFT code", "known_error": "In our tests on over 100 crystals, our DFT code's and VASP's mean charges of an element differed by 0.01 e in the median, and by about 0.3 e at most, in perchlorates, where our DFT code's match a calculation with all the electrons."}, "notes": ["A Bader charge is not an oxidation state: in a salt it's usually smaller, and in an alloy it also counts how the atoms share the space.", "Our own script averages the atoms' charges, and gives any maximum of the density on a bond between two like atoms of a non-metal or metalloid to those atoms.", "Electrons between the atoms, as in an electride, count as an atom's unless the density has a maximum there.", "The values leave out spin–orbit coupling.", "The remaining notes are on the crystal's structure and ground state.", "A partly filled 5f shell has several states in r²SCAN, and a calculation can end in one that is up to 0.1 eV per atom above the lowest, with another gap and another ranking of the magnetic orders. In our tests, r²SCAN's volumes for metals with moments on plutonium ran from 6% too small to 10% too large.", "The ground state's moments on plutonium are the spins alone, without the orbital moments that spin–orbit coupling brings. The real moments on plutonium, and their order, may be quite different, and in many such metals they vanish.", "DFT can miss strong correlation in the 5f bands of plutonium, so the real states at the Fermi level may be quite different.", "r²SCAN can give a metal moments that are too large, or that the real one lacks, and can choose the wrong order."], "caution": "The crystal's structure or ground state is in some doubt; see the notes after the results.", "values": {"mean_charges_e": {"Pu": 1.31, "Rh": -0.97, "Bi": -0.33}, "mean_basin_volumes_Å3": {"Pu": 22.1, "Rh": 22.1, "Bi": 25.5}}, "structure": {"cell": {"a": 7.371, "b": 4.838, "c": 7.814}, "sites": [["Pu", "4c", 0.0159, 0.25, 0.1929], ["Rh", "4c", 0.2817, 0.25, 0.9325], ["Bi", "4c", 0.1785, 0.25, 0.5938]], "relaxed_in": "r²SCAN", "starting_structure": "a calculated one, made by putting other elements into a structure from the Materials Project or the Crystallography Open Database and relaxing it with the learned potential PET-OMat"}, "ground_state": {"method": "r²SCAN", "program": "our DFT code", "energy_above_hull_meV_per_atom": 0, "magnetic_order": "antiferromagnetic"}, "notes_on_the_results": {"notes": ["The remaining notes are on the crystal's structure and ground state.", "In its magnetic order, a distortion strains the crystal by up to 0.2% and shifts atoms by up to 0.01 Å, which is averaged out in the structure that is given."]}, "run_times": {"this_property": ["Our DFT code, r²SCAN single point with Bader charges (24 atoms, 160 k-points, spin-polarised): 2.9 min on 16 vCPUs (AMD EPYC)."]}}